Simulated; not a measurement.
{"formula": "ScSbSe3", "space_group": "R3m", "property": "point defect", "of": {"defect": "Cr on Sc's site"}, "method": {"name": "r²SCAN+rVV10 supercell at one k-point, searched from several starting structures in PBEsol, corrected for its size, and set against HSE06's band edges", "program": "VASP 6.6.1, with our DFT code for the band edges and the permittivity, and pydefect 0.10.1 for the correction", "known_error": "Twenty-nine levels of Ti to Cu, nearly all in tetrahedral semiconductors, were 0.2 eV from measured ones on average, but both in gaps of over 3.5 eV were 0.8 too high; formation energies were 0.5 eV off for Schottky and Frenkel pairs, nearly all in halides, and a like calculation of neutral oxygen vacancies was 0.8 eV off."}, "notes": ["Charges from +3 to −3 were calculated, in a supercell of 50 atoms whose images lie 10.4 Å apart. There, at one mean-value k-point, away from Γ, VASP relaxed 42 defect structures with PBEsol, and then, with r²SCAN+rVV10, the best at each charge that the defect held. A relaxation stops, often at its first step in the second functional, once it is predicted to gain under 4 meV more in the first or 8 meV in the second, and that gain is counted. One that runs out of steps may have up to 50 meV left. The size correction (after Kumagai and Oba) uses a static permittivity of 12 to 53 by axis.", "Where Cr has a partly filled d or f shell, its levels are less sure, since r²SCAN misplaces such a shell.", "Only the nearest neighbours are listed, so longer bonds may be left out.", "The remaining notes are on the crystal's structure and ground state.", "Without spin–orbit coupling, a narrow gap in r²SCAN+rVV10 of a compound of Sb, Te, Hg or Tl can be too wide as well as too narrow.", "With spin–orbit coupling a gap in r²SCAN+rVV10 is usually too narrow, so it needn't be nearer the real one than the gap without."], "caution": "Some of these results are doubtful; see the notes after them.", "values": {"stable_charges": null, "transition_levels": null, "formation_energy_with_fermi_level_at_valence_band_top_eV": null, "formation_energy_with_fermi_level_in_mid_gap_eV": null}, "structure": {"cell": {"a": 3.935, "c": 28.501}, "sites": [["Sc", "3a", 0, 0, 0], ["Sb", "3a", 0, 0, 0.2031], ["Se", "3a", 0, 0, 0.38], ["Se", "3a", 0, 0, 0.6077], ["Se", "3a", 0, 0, 0.8157]], "relaxed_in": "r²SCAN+rVV10", "starting_structure": "a calculated one, made by putting other elements into a structure from the Materials Project or the Crystallography Open Database and relaxing it with the learned potential PET-OMat"}, "ground_state": {"method": "r²SCAN+rVV10", "program": "our DFT code", "energy_above_hull_meV_per_atom": 41, "magnetic_order": "none"}, "notes_on_the_results": {"notes": ["The band edges are HSE06's, by our DFT code, 1.2 eV apart. Aligned by the mean electrostatic potential, HSE06's valence-band top lies 0.09 eV below r²SCAN+rVV10's, and its conduction-band bottom 0.05 eV above r²SCAN+rVV10's, whose gap is 1.10 eV with the supercell's settings. These values leave out spin–orbit coupling, which narrows the ground state's gap by 0.26 eV. Unless it is said below, a deep level stays put while those edges move, so its depth changes by that edge's shift.", "The defect's levels aren't settled, since at a charge of +1 a run didn't finish or didn't settle.", "The study goes on without counting those runs of the defect, so none of the numbers below is settled. That leaves no calculated state at a charge of +1, though one there may be stable. It may lie far lower, so any formation energy below may be far too high, and any charge beyond those that were calculated is a guess. As the Fermi level rises through the gap, the defect's charge goes from 0 to −3. (0/−3) lies 0.85 eV above the valence-band top and 0.39 eV below the conduction-band bottom. It takes more than one electron at once (negative U), and there the charge −1 lies 0.07 eV higher and −2 lies 0.35 eV higher. At a charge of −3 the electron has a wide orbital made of the band's own states, so that electron's energy is counted from the conduction-band bottom, and moves with it from r²SCAN to HSE06.", "At a charge of 0, with three unpaired electrons and 91% of the atoms' spin on one Cr, it has 6 Se at 2.54 to 2.68 Å, where Sc had 6 Se at 2.63 to 2.83 Å. At a charge of −3, with four unpaired electrons and 90% of the atoms' spin on one Cr, it has 6 Se at 2.53 to 3.01 Å, where Sc had 6 Se at 2.63 to 2.83 Å.", "Formation energy, not settled: 0.39 eV with the Fermi level in mid-gap (0.39 eV at the valence-band top and −0.78 eV at the conduction-band bottom), under the conditions of growth that favour the defect most, with chemical potentials, counted from the elements at 0 K, of −2.19 eV for Cr and −4.93 eV for Sc, in equilibrium with solid Sb₂Se₃ from the Materials Project, solid Sc₂Se₃ from the Materials Project and solid CrSbSe₃ from the Materials Project. Where the energy is below zero, the defect would form until it had moved the Fermi level. These energies put the crystal 41 meV per atom above its competing phases of other formulas, so it is taken as level with them, which narrows the chemical potentials' range or fixes them.", "At a charge of −2 the defect can capture an electron from the conduction-band bottom, which frees 0.75 eV. Its luminescence isn't settled, since with the atoms held the charge of −3 didn't stay on the defect, so these numbers are only for information. The atoms then move, by 10.5 amu^½ Å in mass-weighted distance, and give 0.89 eV to phonons, which is more than that, so it gives off no light. Of that relaxation, 0.06 eV is the correction for the cell's size, mostly for the ions' polarisation beyond it. The motion and its forces are only those within the cell. By the forces that set off that motion, the phonons' mean energy is 5 meV, and so the Huang–Rhys factor is 188. The two states' parabolas cross 0.01 eV up, which is the classical barrier to capture without light. Any error in HSE06's gap passes into these energies. This capture is at the level (−2/−3), 0.49 eV above the valence-band top and 0.75 eV below the conduction-band bottom. That isn't among the levels above, since the state at a charge of −2 misses being stable by 0.35 eV where it comes nearest. In that state, with five unpaired electrons and 83% of the atoms' spin on one Cr, it has 6 Se at 2.61 to 2.86 Å, where Sc had 6 Se at 2.63 to 2.83 Å.", "The remaining notes are on the crystal's structure and ground state.", "Another structure of this formula, one from Alexandria in space group P2_1/m, lies 14 meV per atom below the crystal."]}, "run_times": {"this_property": ["Our DFT code, r²SCAN single point, 2 runs (5 atoms): 6 s (100 k-points) and 7 s (392 k-points) on 4 vCPUs (AMD EPYC).", "Our DFT code, r²SCAN single point with band energies, 4 runs (5 atoms, 100 k-points): from 7 s (bands at 60 k-points) to 9 s (bands at 19 k-points) on 4 vCPUs (AMD EPYC), summing to 31 s.", "Our DFT code, HSE06 single point with band energies (5 atoms, 121 k-points, bands at 3 k-points): 56 s on 16 vCPUs (AMD EPYC).", "Our DFT code, r²SCAN single point with band energies (5 atoms, 169 k-points, bands at 4 k-points): 7 s on 4 vCPUs (AMD EPYC).", "Our DFT code, r²SCAN DFPT Γ-point phonons, permittivity and Born charges with their ground state (5 atoms, 242 k-points, further k-points of its own for the field's response): 38 s on 16 vCPUs (AMD EPYC).", "pydefect, finite-size charge corrections, 45 runs: 2 to 3 s each on 4 vCPUs, summing to 1.7 min.", "Its runs, timed or not, include those on the perfect crystal, and any on an element, but not those behind its hull of competing phases."]}}